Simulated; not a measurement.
{"material": "amorphous As₁₆S₈₄", "family": "infrared chalcogenide glasses", "design": {"base": "S", "second": "As", "second_percent": 16, "third": null, "third_percent": 0, "fourth": null, "fourth_percent": 0}, "nominal_atomic_percent": {"As": 16.0, "S": 84.0}, "method": "One cell of this glass, which learned potentials quenched from the melt and DFT then relaxed. One cell's values scatter about the glass's. The melts were cooled under a load, which was chosen to bring six trial glasses near their measured densities. So fast a quench leaves more disorder than a real glass has, and the composition may really crystallise or unmix. VASP then calculated the cells in r²SCAN+rVV10 at one k-point, without spin. A cell counts as relaxed if no force is over 0.15 eV/Å. A learned potential proposes how the ions follow a strain or a field, and directions in which it slides are pinned. That can leave one cell's modulus a fifth too high. The moduli are Voigt's averages, an upper bound. Neighbours are counted within 0.4 Å of the sum of their covalent radii but not across four-membered rings, and their means are over the atoms. The mean bond length averages each kind of bond's median. The formation energy is from the elements' crystals and molecules, whose runs had their own cutoff and k-meshes, with no correction. The electrons' responses are plain r²SCAN's. The spectrum is of independent electrons on a finer mesh, with the empty bands raised by HSE06's shift. Tauc's line is fitted where α is 100,000 to 400,000 per cm. The index is at 1550 nm, from that spectrum alone. The index leaves out the defects' absorption, below the Tauc gap or under 0.25 eV in r²SCAN. A nearly gapless cell's index can be a fifth from the others'.", "check_against_measurements": {"summary": "Against measurements on chalcogenide films and glasses, this method's mean error, and its root-mean-square error in a change, were: density 3% low and 4% (32 cases, and 1 with no value); Young's modulus 14% low and 20% (32 cases); index 7% high and 11% (18 cases); dielectric constant κ 4% high and 24% (8 cases, and 2 with no value); Tauc gap 22% low and 29% (27 cases). Over amorphous materials of all sorts, they were 1% high and 2% for 50 bond lengths, and 1% high and 13% for 53 coordination numbers. Between like materials the Tauc gap did no better than predicting no change. There were too few cases to judge dielectric constant κ. No formation energy or thermal conductivity was compared.", "properties": {"density": {"bar": "met", "least_change_taken_as_resolved": "10%"}, "Young's modulus": {"bar": "missed, with an error in a change of 20%, against a bar of 13% and 44% for predicting no change", "least_change_taken_as_resolved": "22%"}, "refractive index": {"bar": "missed, with an error in a change of 11%, against a bar of 3.5% and 22% for predicting no change", "least_change_taken_as_resolved": "13%"}, "mean bond length": {"bar": "missed, with an error in a change of 2.7% among films, against a bar of 2% and 22% for predicting no change", "least_change_taken_as_resolved": "4%"}, "mean coordination number": {"bar": "missed, with an error in a change of 13% (15% among films), against a bar of 10% and 69% for predicting no change", "least_change_taken_as_resolved": "17%"}}, "failed": {"Tauc gap, between like materials": "an error in a change of 29%, against a bar of 9% and 24% for predicting no change"}}, "atoms_in_the_cell": {"As": 16, "S": 84}, "density_g_per_cm3": 2.317, "youngs_modulus_gpa": 7.257, "mean_coordination": 2.16, "mean_bond_length_angstrom": 2.156, "formation_energy_ev_per_atom": 0.028, "bulk_modulus_gpa": 7.549, "shear_modulus_gpa": 2.708, "failures": [], "structure_from_the_learned_potential": {"cubic_cell_side_angstrom": 13.867, "positions_angstrom": {"As": [[2.396, 8.007, 6.604], [5.342, 9.188, 2.767], [10.104, 8.897, 6.0], [10.676, 10.303, 12.704], [4.426, 6.757, 10.738], [9.313, 2.457, 0.817], [11.367, 5.592, 5.667], [0.924, 0.466, 4.749], [12.239, 5.759, 9.791], [4.584, 10.661, 5.702], [0.321, 9.807, 8.273], [1.11, 0.383, 8.183], [9.478, 7.394, 2.817], [9.57, 13.821, 7.033], [12.827, 7.578, 12.213], [6.655, 1.205, 0.08]], "S": [[8.267, 1.139, 11.153], [5.115, 12.553, 9.235], [9.935, 11.06, 8.492], [8.996, 9.22, 1.551], [7.469, 0.5, 7.677], [4.078, 13.19, 0.848], [0.894, 10.238, 13.218], [8.594, 6.367, 6.932], [11.493, 13.67, 13.21], [0.306, 13.593, 1.498], [1.068, 12.649, 9.825], [12.071, 11.058, 11.02], [9.079, 12.81, 5.036], [6.766, 2.763, 4.062], [13.61, 3.193, 9.184], [10.831, 3.261, 11.669], [3.803, 1.189, 11.013], [0.39, 3.055, 2.564], [11.222, 10.688, 6.883], [8.964, 7.92, 11.46], [1.009, 9.747, 6.086], [6.581, 8.0, 4.31], [3.284, 4.447, 0.781], [13.76, 5.644, 11.499], [13.282, 2.091, 4.074], [11.928, 7.973, 10.141], [9.201, 10.663, 2.958], [1.347, 7.842, 8.625], [13.274, 1.216, 9.488], [8.298, 0.628, 1.611], [10.135, 1.693, 5.582], [13.462, 4.959, 6.394], [2.644, 4.834, 8.767], [2.906, 12.169, 6.096], [3.969, 0.034, 6.365], [5.762, 12.031, 0.973], [3.979, 9.814, 11.788], [0.997, 8.598, 12.002], [13.618, 13.473, 6.475], [12.2, 10.554, 1.685], [4.207, 6.198, 8.499], [13.133, 3.1, 7.103], [2.632, 6.254, 0.184], [4.665, 1.281, 1.229], [6.165, 11.369, 2.873], [4.864, 2.791, 7.75], [6.518, 5.825, 10.934], [11.262, 10.736, 3.46], [7.061, 12.564, 8.751], [7.378, 6.54, 3.106], [2.044, 10.974, 9.259], [4.753, 13.283, 11.179], [11.254, 4.769, 1.91], [5.249, 2.676, 11.466], [10.093, 5.065, 7.497], [6.781, 2.385, 10.207], [0.328, 12.646, 3.289], [9.906, 3.506, 2.789], [8.957, 8.156, 7.853], [10.1, 6.202, 0.994], [12.251, 0.513, 1.107], [3.317, 4.454, 2.872], [5.273, 8.867, 10.552], [12.003, 7.687, 6.176], [13.285, 8.773, 1.77], [3.036, 3.543, 7.222], [4.577, 7.161, 13.769], [10.367, 5.128, 11.034], [10.651, 0.112, 4.321], [4.264, 9.152, 7.304], [7.543, 3.255, 5.907], [4.173, 0.844, 4.475], [1.345, 4.747, 3.3], [6.156, 4.256, 7.019], [4.514, 9.165, 13.726], [8.697, 9.979, 11.61], [3.514, 9.582, 4.001], [9.936, 12.339, 13.443], [9.963, 1.901, 10.357], [6.211, 0.796, 4.195], [11.006, 12.238, 9.761], [1.255, 9.557, 1.257], [7.264, 3.362, 0.308], [7.482, 6.875, 12.418]]}}, "structure_relaxed_by_dft": {"cubic_cell_side_angstrom": 14.076, "positions_angstrom": {"As": [[2.205, 9.605, 6.619], [4.409, 9.975, 2.577], [10.662, 8.394, 6.468], [10.791, 9.986, 13.663], [5.484, 6.954, 10.042], [9.927, 2.679, 1.084], [12.787, 5.941, 5.722], [0.347, 1.144, 4.5], [13.11, 4.846, 10.61], [4.426, 12.073, 5.378], [14.052, 10.351, 8.704], [0.544, 0.372, 7.916], [8.501, 7.58, 3.348], [7.787, 12.382, 7.119], [13.158, 6.822, 13.045], [7.735, 0.884, 14.016]], "S": [[8.672, 0.568, 10.573], [3.931, 12.673, 10.034], [9.66, 10.396, 9.24], [9.028, 9.606, 2.412], [6.224, 13.678, 8.079], [5.359, 12.821, 13.631], [0.967, 9.292, 0.444], [10.088, 5.397, 7.17], [11.733, 13.305, 13.27], [0.237, 13.579, 1.464], [13.266, 13.303, 9.331], [12.004, 10.246, 11.711], [7.529, 13.536, 5.161], [7.107, 3.367, 4.036], [1.681, 3.445, 8.263], [11.137, 2.443, 11.762], [4.195, 1.908, 10.346], [13.519, 3.301, 2.022], [10.609, 10.496, 7.394], [9.555, 7.813, 11.877], [0.568, 11.214, 6.684], [5.25, 8.551, 4.171], [3.149, 3.848, 1.264], [13.955, 4.729, 12.732], [12.815, 2.642, 3.839], [12.873, 7.085, 10.777], [9.26, 11.001, 3.84], [1.792, 8.991, 8.781], [0.105, 2.355, 8.972], [9.022, 0.75, 1.857], [9.647, 13.767, 7.344], [0.98, 5.816, 6.032], [4.129, 7.186, 7.206], [2.881, 13.69, 5.846], [3.947, 1.329, 6.066], [6.591, 11.473, 0.563], [4.229, 8.728, 12.38], [1.2, 7.629, 13.369], [13.097, 0.523, 6.219], [12.299, 10.521, 2.718], [5.973, 7.68, 7.947], [1.41, 3.839, 6.258], [3.429, 4.759, 13.517], [5.569, 0.486, 0.599], [6.046, 11.56, 2.514], [5.098, 4.155, 7.288], [7.499, 5.866, 10.372], [11.326, 10.873, 4.423], [5.953, 12.643, 9.87], [6.265, 7.256, 2.963], [0.636, 12.069, 10.09], [3.536, 0.23, 11.282], [10.658, 5.62, 1.827], [6.001, 2.515, 11.224], [11.988, 4.668, 7.461], [7.515, 2.231, 9.925], [13.763, 13.309, 3.406], [10.026, 4.041, 2.945], [9.87, 7.166, 8.214], [8.904, 6.598, 1.351], [12.669, 0.411, 0.555], [2.244, 5.079, 2.616], [5.836, 8.914, 11.131], [12.875, 7.953, 6.746], [12.803, 8.483, 2.638], [4.461, 5.585, 5.966], [5.218, 5.76, 13.534], [10.904, 4.38, 11.151], [9.6, 13.918, 5.252], [4.129, 10.745, 7.155], [7.795, 2.834, 5.923], [3.951, 2.349, 4.272], [0.214, 5.185, 2.154], [7.144, 4.347, 7.138], [4.9, 7.736, 14.049], [8.803, 9.584, 12.66], [2.977, 11.087, 3.908], [10.207, 12.184, 0.011], [10.532, 1.258, 10.177], [5.788, 1.94, 3.451], [10.844, 11.444, 10.529], [0.745, 8.66, 2.4], [7.917, 3.147, 0.058], [8.156, 6.349, 12.227]]}}, "run_times": ["melt and quench on a learned NEP in LAMMPS, and an anneal on PET-MAD-S 1.6, 6 runs (100 atoms): 1,022 to 1,259 s each on 4 vCPUs (AMD EPYC).", "r²SCAN+rVV10 relaxation in VASP, 6 runs (100 atoms): 494 to 1,982 s each on 16 vCPUs (AMD EPYC, Intel Xeon).", "r²SCAN response to a field in VASP, 3 runs (100 atoms): 976 to 1,517 s each on 16 vCPUs (Intel Xeon).", "r²SCAN+rVV10 force constants in VASP, 3 runs (100 atoms): 447 to 1,111 s each on 16 vCPUs (AMD EPYC, Intel Xeon).", "r²SCAN+rVV10 elastic constants in VASP, 6 runs (100 atoms): 842 to 1,255 s each on 16 vCPUs (AMD EPYC, Intel Xeon).", "HSE06 levels in VASP, 4 runs (100 atoms): 132 to 200 s each on 16 vCPUs (AMD EPYC, Intel Xeon).", "r²SCAN optical spectrum in VASP, 4 runs (100 atoms): 336 to 637 s each on 16 vCPUs (AMD EPYC, Intel Xeon).", "r²SCAN response to a field in VASP, with no result: 2,936 s on 16 vCPUs (Intel Xeon)."]}